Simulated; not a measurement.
{"formula": "Sr5Zn2Sn", "space_group": "I4/mcm", "property": "plasma frequency and Fermi velocity", "method": {"name": "r²SCAN", "program": "The DFT code and BoltzTraP2 26.3.1", "known_error": "In our tests on 28 metals, its plasma frequencies missed the measured ones by 13% in the median and were mostly too high, most of all in the magnets Fe and FeSn, at 1.7 and 2.6 times the measured."}, "notes": ["BoltzTraP2 interpolated the bands from 1129 irreducible k-points. The sums over the Fermi surface are at 300 K, without spin–orbit coupling, averaged over magnetic domains. The plasma frequency is Drude's, unscreened. All electrons are taken to have one mean free path λ, which isn't calculated. Correlations that make electrons heavier are left out.", "These are the figures of the magnetic order that is given, and can change much with that order.", "The remaining notes are on the crystal's structure and ground state.", "r²SCAN can give a metal moments that are too large, or that the real one lacks, and can choose the wrong order."], "caution": "The crystal's structure or ground state is in some doubt; see the notes after the results.", "values": {"plasma_frequency_eV": 1.99, "rms_fermi_velocity_1e5_m_per_s": 2.65, "resistivity_times_mean_free_path_1e-16_ohm_m2": 36.1, "lowest_plasma_frequency_eV": 1.08, "highest_plasma_frequency_eV": 2.32, "resistivity_times_mean_free_path_along_best_axis_1e-16_ohm_m2": 27.4, "resistivity_times_mean_free_path_along_worst_axis_1e-16_ohm_m2": 98.6, "spin_polarisation_of_current_percent": 0}, "structure": {"cell": {"a": 8.418, "c": 16.311}, "sites": [["Sr", "4c", 0, 0, 0], ["Sr", "16l", 0.1777, 0.6777, 0.1445], ["Zn", "8h", 0.395, 0.895, 0], ["Sn", "4a", 0, 0, 0.25]], "relaxed_in": "r²SCAN", "starting_structure": "a calculated one from the Alexandria database"}, "ground_state": {"method": "r²SCAN", "program": "dft", "energy_above_hull_meV_per_atom": 19, "magnetic_order": "ferromagnetic"}, "notes_on_the_results": {"notes": ["The plasma frequency is 2.32 eV in the ab plane and 1.08 along c, with a root mean square of 1.99.", "The resistivity times λ is 27.4 × 10⁻¹⁶ Ω m² in the ab plane and 98.6 along c, with a harmonic mean of 36.1.", "The mean plasma frequency is 1.41 eV for the majority spin and 1.41 eV for the minority spin, which add in squares. In these sums the two spins have 0.54 and 0.25 states per eV and atom, with root-mean-square velocities of 2.26 and 3.34 × 10⁵ m/s. With one relaxation time, the current's spin polarisation is 0%.", "The remaining notes are on the crystal's structure and ground state.", "In its magnetic order, a distortion shifts atoms by up to 0.01 Å, which is averaged out in the structure that is given."]}, "run_times": {"this_property": ["r²SCAN single point with band energies, 10 runs (16 atoms, 147 k-points, spin-polarised): from 1.7 min (bands at 30 k-points) to 5.9 min (bands at 320 k-points) on 16 vCPUs (AMD EPYC), summing to 41 min.", "BoltzTraP2, band interpolation and Boltzmann transport, 5 runs (16 atoms, 16 bands): from 3 s (30 irreducible k-points) to 9 s (1,129 irreducible k-points) on 4 vCPUs (Intel Xeon), summing to 23 s.", "Together these used 11 vCPU-hours."]}}